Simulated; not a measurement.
{"series": "A film of polar (Pca2₁) HfO₂ (001), 8 cation planes thick, at the polar bulk's lattice, between two like electrodes, with 1/2 O added for each outermost cation at the top face", "what_changes": "both electrodes", "about": "These values are gathered from the members' own records, and the series may have further members that aren't given here. A pair of members is compared in the methods that have both. The methods disagree on it if two put it in opposite orders, each by more than any stated margin, and it's otherwise too close to tell if one is within that margin. Signs are counted likewise. A percentage is null where the mean size is within the margin. Agreement between methods doesn't show that they're right.", "quantities": [{"quantity": "the electron barrier at the top electrode, with the polarisation pointing towards it, with HSE06's band edges, in eV", "methods_and_checks": ["Each is a shorted, periodic stack at 0 K, relaxed in r²SCAN+rVV10 in VASP from one domain, with interfaces that the learned potential PET-MAD proposed. The other methods are single points on that structure. The electrodes are strained onto the film, by amounts and in cells that can differ between members. An alloy is one ordered arrangement. A stack with an electrode of pure Fe, Co or Ni has collinear spin, and any other has no spin, even if it's magnetic. A barrier is the distance from the Fermi level to the film's band edge, extrapolated to its outermost cations along the straight line of the electrostatic potential at its middle's atoms, whose slope is the field. In a polar (001) fluorite that line is fitted with a tail from each face, which falls to 31% a plane, so its field is the one that the middle would have without the faces' distortions. The values with HSE06's edges are r²SCAN+rVV10's, moved by HSE06's shift of the edge in the film's bulk, so for one bulk their changes are r²SCAN+rVV10's own. These ideal interfaces miss our marks against measured ones, which are rough, oxidised and full of defects. Our 52 barriers with HSE06's edges are a mean of 0.6 eV (28%) off, counting three that we couldn't calculate as wholly wrong, and their changes between electrodes 0.47 eV (94%), with 71% of signs right. In GaN the Fermi level always came out too near the valence band, by up to 1.2 eV. In our own tests, HSE06 in the whole stack differed from its edges alone by a mean of 0.15 eV, and by up to 0.7 (25%). An electrode twice as thick moved two stacks' barriers by up to 0.07 eV (3%), and Quantum ESPRESSO matched VASP's PBEsol barriers to a mean of 0.01 eV (under 1%). Faces of nearly the same energy can have very different barriers, and the search can miss a lower one. Between HfO₂, Hf₀.₅Zr₀.₅O₂ and ZrO₂ on one electrode, beyond the usual shift between those films, 30% of the barriers differed by over 0.25 eV (14% of their mean), and the worst by 2.5 eV, which can reverse the change on switching. So such a difference may come from the face that was found, and not from the film or electrode."], "members": [{"member": "Mo(110)", "note": "Its cell has 79 Å², with an electrode strained by up to 2%.", "HSE06's edges on r²SCAN+rVV10's line-up": 2.08}, {"member": "Ti-ended TiN(111)", "note": "Its cell has 79 Å², with an electrode strained by up to 1%. The film is reconstructed at the face that the polarisation points towards, which can move a barrier by several tenths of an eV.", "HSE06's edges on r²SCAN+rVV10's line-up": 1.29}, {"member": "W(110)", "note": "Its cell has 79 Å², with an electrode strained by up to 2%.", "HSE06's edges on r²SCAN+rVV10's line-up": 2.57}]}, {"quantity": "the electron barrier at the top electrode, with the polarisation pointing towards it, in eV", "methods_and_checks": ["Each is a shorted, periodic stack at 0 K, relaxed in r²SCAN+rVV10 in VASP from one domain, with interfaces that the learned potential PET-MAD proposed. The other methods are single points on that structure. The electrodes are strained onto the film, by amounts and in cells that can differ between members. An alloy is one ordered arrangement. A stack with an electrode of pure Fe, Co or Ni has collinear spin, and any other has no spin, even if it's magnetic. A barrier is the distance from the Fermi level to the film's band edge, extrapolated to its outermost cations along the straight line of the electrostatic potential at its middle's atoms, whose slope is the field. In a polar (001) fluorite that line is fitted with a tail from each face, which falls to 31% a plane, so its field is the one that the middle would have without the faces' distortions. These ideal interfaces miss our marks against measured ones, which are rough, oxidised and full of defects. Our 52 barriers with HSE06's edges are a mean of 0.6 eV (28%) off, counting three that we couldn't calculate as wholly wrong, and their changes between electrodes 0.47 eV (94%), with 71% of signs right. In GaN the Fermi level always came out too near the valence band, by up to 1.2 eV. In our own tests, HSE06 in the whole stack differed from its edges alone by a mean of 0.15 eV, and by up to 0.7 (25%). An electrode twice as thick moved two stacks' barriers by up to 0.07 eV (3%), and Quantum ESPRESSO matched VASP's PBEsol barriers to a mean of 0.01 eV (under 1%). Faces of nearly the same energy can have very different barriers, and the search can miss a lower one. Between HfO₂, Hf₀.₅Zr₀.₅O₂ and ZrO₂ on one electrode, beyond the usual shift between those films, 30% of the barriers differed by over 0.25 eV (14% of their mean), and the worst by 2.5 eV, which can reverse the change on switching. So such a difference may come from the face that was found, and not from the film or electrode."], "members": [{"member": "Mo(110)", "note": "Its cell has 79 Å², with an electrode strained by up to 2%.", "r²SCAN+rVV10": 1.66, "PBEsol": 1.43, "LDA": 1.36, "RPBE": 1.55, "TASK": 2.08}, {"member": "Ti-ended TiN(111)", "note": "Its cell has 79 Å², with an electrode strained by up to 1%. The film is reconstructed at the face that the polarisation points towards, which can move a barrier by several tenths of an eV.", "r²SCAN+rVV10": 0.87, "PBEsol": 0.78, "LDA": 0.74, "RPBE": 0.84, "TASK": 1.14}, {"member": "W(110)", "note": "Its cell has 79 Å², with an electrode strained by up to 2%.", "r²SCAN+rVV10": 2.15, "PBEsol": 1.86, "LDA": 1.78, "RPBE": 1.99, "TASK": 2.63}], "agreement": {"margin": 0.05, "all methods": {"on_each_member's_sign": {"agree": 3, "disagree": 0}, "on_each_pair's_order": {"agree": 3, "disagree": 0}}, "PBEsol against r²SCAN+rVV10": {"on_each_member's_sign": {"agree": 3, "disagree": 0}, "on_each_pair's_order": {"agree": 3, "disagree": 0}, "mean_difference": -0.203, "mean_absolute_difference_as_percent_of_the_mean_size": 13.0, "mean_absolute_difference_in_changes_between_members_as_percent_of_their_mean_size": 15.6}, "LDA against r²SCAN+rVV10": {"on_each_member's_sign": {"agree": 3, "disagree": 0}, "on_each_pair's_order": {"agree": 3, "disagree": 0}, "mean_difference": -0.267, "mean_absolute_difference_as_percent_of_the_mean_size": 17.1, "mean_absolute_difference_in_changes_between_members_as_percent_of_their_mean_size": 18.7}, "RPBE against r²SCAN+rVV10": {"on_each_member's_sign": {"agree": 3, "disagree": 0}, "on_each_pair's_order": {"agree": 3, "disagree": 0}, "mean_difference": -0.1, "mean_absolute_difference_as_percent_of_the_mean_size": 6.4, "mean_absolute_difference_in_changes_between_members_as_percent_of_their_mean_size": 10.2}, "TASK against r²SCAN+rVV10": {"on_each_member's_sign": {"agree": 3, "disagree": 0}, "on_each_pair's_order": {"agree": 3, "disagree": 0}, "mean_difference": 0.39, "mean_absolute_difference_as_percent_of_the_mean_size": 25.0, "mean_absolute_difference_in_changes_between_members_as_percent_of_their_mean_size": 16.4}}}, {"quantity": "the electron barrier at the top electrode, with the polarisation pointing away from it, with HSE06's band edges, in eV", "methods_and_checks": ["Each is a shorted, periodic stack at 0 K, relaxed in r²SCAN+rVV10 in VASP from one domain, with interfaces that the learned potential PET-MAD proposed. The other methods are single points on that structure. The electrodes are strained onto the film, by amounts and in cells that can differ between members. An alloy is one ordered arrangement. A stack with an electrode of pure Fe, Co or Ni has collinear spin, and any other has no spin, even if it's magnetic. A barrier is the distance from the Fermi level to the film's band edge, extrapolated to its outermost cations along the straight line of the electrostatic potential at its middle's atoms, whose slope is the field. In a polar (001) fluorite that line is fitted with a tail from each face, which falls to 31% a plane, so its field is the one that the middle would have without the faces' distortions. The values with HSE06's edges are r²SCAN+rVV10's, moved by HSE06's shift of the edge in the film's bulk, so for one bulk their changes are r²SCAN+rVV10's own. These ideal interfaces miss our marks against measured ones, which are rough, oxidised and full of defects. Our 52 barriers with HSE06's edges are a mean of 0.6 eV (28%) off, counting three that we couldn't calculate as wholly wrong, and their changes between electrodes 0.47 eV (94%), with 71% of signs right. In GaN the Fermi level always came out too near the valence band, by up to 1.2 eV. In our own tests, HSE06 in the whole stack differed from its edges alone by a mean of 0.15 eV, and by up to 0.7 (25%). An electrode twice as thick moved two stacks' barriers by up to 0.07 eV (3%), and Quantum ESPRESSO matched VASP's PBEsol barriers to a mean of 0.01 eV (under 1%). Faces of nearly the same energy can have very different barriers, and the search can miss a lower one. Between HfO₂, Hf₀.₅Zr₀.₅O₂ and ZrO₂ on one electrode, beyond the usual shift between those films, 30% of the barriers differed by over 0.25 eV (14% of their mean), and the worst by 2.5 eV, which can reverse the change on switching. So such a difference may come from the face that was found, and not from the film or electrode."], "members": [{"member": "Mo(110)", "note": "Its cell has 79 Å², with an electrode strained by up to 2%.", "HSE06's edges on r²SCAN+rVV10's line-up": 2.19}, {"member": "Ti-ended TiN(111)", "note": "Its cell has 79 Å², with an electrode strained by up to 1%. The film is reconstructed at the face that the polarisation points towards, which can move a barrier by several tenths of an eV.", "HSE06's edges on r²SCAN+rVV10's line-up": 1.4}, {"member": "W(110)", "note": "Its cell has 79 Å², with an electrode strained by up to 2%.", "HSE06's edges on r²SCAN+rVV10's line-up": 2.45}]}, {"quantity": "the electron barrier at the top electrode, with the polarisation pointing away from it, in eV", "methods_and_checks": ["Each is a shorted, periodic stack at 0 K, relaxed in r²SCAN+rVV10 in VASP from one domain, with interfaces that the learned potential PET-MAD proposed. The other methods are single points on that structure. The electrodes are strained onto the film, by amounts and in cells that can differ between members. An alloy is one ordered arrangement. A stack with an electrode of pure Fe, Co or Ni has collinear spin, and any other has no spin, even if it's magnetic. A barrier is the distance from the Fermi level to the film's band edge, extrapolated to its outermost cations along the straight line of the electrostatic potential at its middle's atoms, whose slope is the field. In a polar (001) fluorite that line is fitted with a tail from each face, which falls to 31% a plane, so its field is the one that the middle would have without the faces' distortions. These ideal interfaces miss our marks against measured ones, which are rough, oxidised and full of defects. Our 52 barriers with HSE06's edges are a mean of 0.6 eV (28%) off, counting three that we couldn't calculate as wholly wrong, and their changes between electrodes 0.47 eV (94%), with 71% of signs right. In GaN the Fermi level always came out too near the valence band, by up to 1.2 eV. In our own tests, HSE06 in the whole stack differed from its edges alone by a mean of 0.15 eV, and by up to 0.7 (25%). An electrode twice as thick moved two stacks' barriers by up to 0.07 eV (3%), and Quantum ESPRESSO matched VASP's PBEsol barriers to a mean of 0.01 eV (under 1%). Faces of nearly the same energy can have very different barriers, and the search can miss a lower one. Between HfO₂, Hf₀.₅Zr₀.₅O₂ and ZrO₂ on one electrode, beyond the usual shift between those films, 30% of the barriers differed by over 0.25 eV (14% of their mean), and the worst by 2.5 eV, which can reverse the change on switching. So such a difference may come from the face that was found, and not from the film or electrode."], "members": [{"member": "Mo(110)", "note": "Its cell has 79 Å², with an electrode strained by up to 2%.", "r²SCAN+rVV10": 1.77, "PBEsol": 1.5, "LDA": 1.41, "RPBE": 1.63, "TASK": 2.24}, {"member": "Ti-ended TiN(111)", "note": "Its cell has 79 Å², with an electrode strained by up to 1%. The film is reconstructed at the face that the polarisation points towards, which can move a barrier by several tenths of an eV.", "r²SCAN+rVV10": 0.98, "PBEsol": 0.83, "LDA": 0.79, "RPBE": 0.93, "TASK": 1.34}, {"member": "W(110)", "note": "Its cell has 79 Å², with an electrode strained by up to 2%.", "r²SCAN+rVV10": 2.02, "PBEsol": 1.72, "LDA": 1.64, "RPBE": 1.85, "TASK": 2.54}], "agreement": {"margin": 0.05, "all methods": {"on_each_member's_sign": {"agree": 3, "disagree": 0}, "on_each_pair's_order": {"agree": 3, "disagree": 0}}, "PBEsol against r²SCAN+rVV10": {"on_each_member's_sign": {"agree": 3, "disagree": 0}, "on_each_pair's_order": {"agree": 3, "disagree": 0}, "mean_difference": -0.24, "mean_absolute_difference_as_percent_of_the_mean_size": 15.1, "mean_absolute_difference_in_changes_between_members_as_percent_of_their_mean_size": 14.4}, "LDA against r²SCAN+rVV10": {"on_each_member's_sign": {"agree": 3, "disagree": 0}, "on_each_pair's_order": {"agree": 3, "disagree": 0}, "mean_difference": -0.31, "mean_absolute_difference_as_percent_of_the_mean_size": 19.5, "mean_absolute_difference_in_changes_between_members_as_percent_of_their_mean_size": 18.3}, "RPBE against r²SCAN+rVV10": {"on_each_member's_sign": {"agree": 3, "disagree": 0}, "on_each_pair's_order": {"agree": 3, "disagree": 0}, "mean_difference": -0.12, "mean_absolute_difference_as_percent_of_the_mean_size": 7.5, "mean_absolute_difference_in_changes_between_members_as_percent_of_their_mean_size": 11.5}, "TASK against r²SCAN+rVV10": {"on_each_member's_sign": {"agree": 3, "disagree": 0}, "on_each_pair's_order": {"agree": 3, "disagree": 0}, "mean_difference": 0.45, "mean_absolute_difference_as_percent_of_the_mean_size": 28.3, "mean_absolute_difference_in_changes_between_members_as_percent_of_their_mean_size": 15.4}}}, {"quantity": "the upward polarisation in the film's middle, as a share of the bulk's at the same strain, after relaxing from the upward state", "methods_and_checks": ["Each is a shorted, periodic stack at 0 K, relaxed in r²SCAN+rVV10 in VASP from one domain, with interfaces that the learned potential PET-MAD proposed. The other methods are single points on that structure. The electrodes are strained onto the film, by amounts and in cells that can differ between members. An alloy is one ordered arrangement. A stack with an electrode of pure Fe, Co or Ni has collinear spin, and any other has no spin, even if it's magnetic. The barriers' changes on switching also miss our mark. Eight are a mean of 0.7 eV (130%) from measured ones, which is worse than guessing no change. SrRuO₃'s screening length on BaTiO₃ is 2.1 and 3.4 times two measured ones. An electrode twice as thick moved two stacks' changes by 0.05 eV (14 and 10%). Faces of nearly the same energy can have very different barriers, and the search can miss a lower one. Between HfO₂, Hf₀.₅Zr₀.₅O₂ and ZrO₂ on one electrode, beyond the usual shift between those films, 30% of the barriers differed by over 0.25 eV (14% of their mean), and the worst by 2.5 eV, which can reverse the change on switching. So such a difference may come from the face that was found, and not from the film or electrode."], "members": [{"member": "Mo(110)", "note": "Its cell has 79 Å², with an electrode strained by up to 2%.", "r²SCAN+rVV10": 0.96}, {"member": "Ti-ended TiN(111)", "note": "Its cell has 79 Å², with an electrode strained by up to 1%. The film is reconstructed at the face that the polarisation points towards, which can move a barrier by several tenths of an eV.", "r²SCAN+rVV10": 0.95}, {"member": "W(110)", "note": "Its cell has 79 Å², with an electrode strained by up to 2%.", "r²SCAN+rVV10": 1.04}]}, {"quantity": "the downward polarisation in the film's middle, as a share of the bulk's at the same strain, after relaxing from the downward state", "methods_and_checks": ["Each is a shorted, periodic stack at 0 K, relaxed in r²SCAN+rVV10 in VASP from one domain, with interfaces that the learned potential PET-MAD proposed. The other methods are single points on that structure. The electrodes are strained onto the film, by amounts and in cells that can differ between members. An alloy is one ordered arrangement. A stack with an electrode of pure Fe, Co or Ni has collinear spin, and any other has no spin, even if it's magnetic. The barriers' changes on switching also miss our mark. Eight are a mean of 0.7 eV (130%) from measured ones, which is worse than guessing no change. SrRuO₃'s screening length on BaTiO₃ is 2.1 and 3.4 times two measured ones. An electrode twice as thick moved two stacks' changes by 0.05 eV (14 and 10%). Faces of nearly the same energy can have very different barriers, and the search can miss a lower one. Between HfO₂, Hf₀.₅Zr₀.₅O₂ and ZrO₂ on one electrode, beyond the usual shift between those films, 30% of the barriers differed by over 0.25 eV (14% of their mean), and the worst by 2.5 eV, which can reverse the change on switching. So such a difference may come from the face that was found, and not from the film or electrode."], "members": [{"member": "Mo(110)", "note": "Its cell has 79 Å², with an electrode strained by up to 2%.", "r²SCAN+rVV10": 1.09}, {"member": "Ti-ended TiN(111)", "note": "Its cell has 79 Å², with an electrode strained by up to 1%. The film is reconstructed at the face that the polarisation points towards, which can move a barrier by several tenths of an eV.", "r²SCAN+rVV10": 1.04}, {"member": "W(110)", "note": "Its cell has 79 Å², with an electrode strained by up to 2%.", "r²SCAN+rVV10": 1.04}]}, {"quantity": "the top electrode's electron barrier with the polarisation pointing away from it, less that with it pointing towards it, in eV", "methods_and_checks": ["Each is a shorted, periodic stack at 0 K, relaxed in r²SCAN+rVV10 in VASP from one domain, with interfaces that the learned potential PET-MAD proposed. The other methods are single points on that structure. The electrodes are strained onto the film, by amounts and in cells that can differ between members. An alloy is one ordered arrangement. A stack with an electrode of pure Fe, Co or Ni has collinear spin, and any other has no spin, even if it's magnetic. A barrier is the distance from the Fermi level to the film's band edge, extrapolated to its outermost cations along the straight line of the electrostatic potential at its middle's atoms, whose slope is the field. In a polar (001) fluorite that line is fitted with a tail from each face, which falls to 31% a plane, so its field is the one that the middle would have without the faces' distortions. A cubic electrode on a perovskite starts from one registry in both polarities, and otherwise each polarity has its own lowest interfaces. A change in their bonding can outweigh the imperfect screening, and reverse the sign. The barriers' changes on switching also miss our mark. Eight are a mean of 0.7 eV (130%) from measured ones, which is worse than guessing no change. SrRuO₃'s screening length on BaTiO₃ is 2.1 and 3.4 times two measured ones. An electrode twice as thick moved two stacks' changes by 0.05 eV (14 and 10%). Faces of nearly the same energy can have very different barriers, and the search can miss a lower one. Between HfO₂, Hf₀.₅Zr₀.₅O₂ and ZrO₂ on one electrode, beyond the usual shift between those films, 30% of the barriers differed by over 0.25 eV (14% of their mean), and the worst by 2.5 eV, which can reverse the change on switching. So such a difference may come from the face that was found, and not from the film or electrode."], "members": [{"member": "Mo(110)", "note": "Its cell has 79 Å², with an electrode strained by up to 2%.", "r²SCAN+rVV10": 0.11, "PBEsol": 0.07, "LDA": 0.05, "RPBE": 0.08, "TASK": 0.16}, {"member": "Ti-ended TiN(111)", "note": "Its cell has 79 Å², with an electrode strained by up to 1%. The film is reconstructed at the face that the polarisation points towards, which can move a barrier by several tenths of an eV.", "r²SCAN+rVV10": 0.11, "PBEsol": 0.05, "LDA": 0.05, "RPBE": 0.08, "TASK": 0.2}, {"member": "W(110)", "note": "Its cell has 79 Å², with an electrode strained by up to 2%.", "r²SCAN+rVV10": -0.12, "PBEsol": -0.14, "LDA": -0.14, "RPBE": -0.14, "TASK": -0.09}], "agreement": {"margin": 0.05, "all methods": {"on_each_member's_sign": {"agree": 1, "disagree": 0, "too_close_to_tell": 2}, "on_each_pair's_order": {"agree": 2, "disagree": 0, "too_close_to_tell": 1}}, "PBEsol against r²SCAN+rVV10": {"on_each_member's_sign": {"agree": 2, "disagree": 0, "too_close_to_tell": 1}, "on_each_pair's_order": {"agree": 2, "disagree": 0, "too_close_to_tell": 1}, "mean_difference": -0.04, "mean_absolute_difference_as_percent_of_the_mean_size": 35.3, "mean_absolute_difference_in_changes_between_members_as_percent_of_their_mean_size": 17.4}, "LDA against r²SCAN+rVV10": {"on_each_member's_sign": {"agree": 1, "disagree": 0, "too_close_to_tell": 2}, "on_each_pair's_order": {"agree": 2, "disagree": 0, "too_close_to_tell": 1}, "mean_difference": -0.0467, "mean_absolute_difference_as_percent_of_the_mean_size": 41.2, "mean_absolute_difference_in_changes_between_members_as_percent_of_their_mean_size": 17.4}, "RPBE against r²SCAN+rVV10": {"on_each_member's_sign": {"agree": 3, "disagree": 0}, "on_each_pair's_order": {"agree": 2, "disagree": 0, "too_close_to_tell": 1}, "mean_difference": -0.0267, "mean_absolute_difference_as_percent_of_the_mean_size": 23.5, "mean_absolute_difference_in_changes_between_members_as_percent_of_their_mean_size": 4.3}, "TASK against r²SCAN+rVV10": {"on_each_member's_sign": {"agree": 3, "disagree": 0}, "on_each_pair's_order": {"agree": 2, "disagree": 0, "too_close_to_tell": 1}, "mean_difference": 0.0567, "mean_absolute_difference_as_percent_of_the_mean_size": 50.0, "mean_absolute_difference_in_changes_between_members_as_percent_of_their_mean_size": 26.1}}}, {"quantity": "the top electrode's effective screening length, in Å", "methods_and_checks": ["Each is a shorted, periodic stack at 0 K, relaxed in r²SCAN+rVV10 in VASP from one domain, with interfaces that the learned potential PET-MAD proposed. The other methods are single points on that structure. The electrodes are strained onto the film, by amounts and in cells that can differ between members. An alloy is one ordered arrangement. A stack with an electrode of pure Fe, Co or Ni has collinear spin, and any other has no spin, even if it's magnetic. A barrier is the distance from the Fermi level to the film's band edge, extrapolated to its outermost cations along the straight line of the electrostatic potential at its middle's atoms, whose slope is the field. In a polar (001) fluorite that line is fitted with a tail from each face, which falls to 31% a plane, so its field is the one that the middle would have without the faces' distortions. The effective screening length is ε₀ times the barrier's change on switching, over the displacement field's. A cubic electrode on a perovskite starts from one registry in both polarities, and otherwise each polarity has its own lowest interfaces. A change in their bonding can outweigh the imperfect screening, and reverse the sign. The barriers' changes on switching also miss our mark. Eight are a mean of 0.7 eV (130%) from measured ones, which is worse than guessing no change. SrRuO₃'s screening length on BaTiO₃ is 2.1 and 3.4 times two measured ones. An electrode twice as thick moved two stacks' changes by 0.05 eV (14 and 10%). Faces of nearly the same energy can have very different barriers, and the search can miss a lower one. Between HfO₂, Hf₀.₅Zr₀.₅O₂ and ZrO₂ on one electrode, beyond the usual shift between those films, 30% of the barriers differed by over 0.25 eV (14% of their mean), and the worst by 2.5 eV, which can reverse the change on switching. So such a difference may come from the face that was found, and not from the film or electrode."], "members": [{"member": "Mo(110)", "note": "Its cell has 79 Å², with an electrode strained by up to 2%.", "r²SCAN+rVV10": 0.008}, {"member": "Ti-ended TiN(111)", "note": "Its cell has 79 Å², with an electrode strained by up to 1%. The film is reconstructed at the face that the polarisation points towards, which can move a barrier by several tenths of an eV.", "r²SCAN+rVV10": 0.009}, {"member": "W(110)", "note": "Its cell has 79 Å², with an electrode strained by up to 2%.", "r²SCAN+rVV10": -0.009}]}, {"quantity": "the built-in voltage, as the top's electron barrier less the bottom's at no displacement field, in V", "methods_and_checks": ["Each is a shorted, periodic stack at 0 K, relaxed in r²SCAN+rVV10 in VASP from one domain, with interfaces that the learned potential PET-MAD proposed. The other methods are single points on that structure. The electrodes are strained onto the film, by amounts and in cells that can differ between members. An alloy is one ordered arrangement. A stack with an electrode of pure Fe, Co or Ni has collinear spin, and any other has no spin, even if it's magnetic. A barrier is the distance from the Fermi level to the film's band edge, extrapolated to its outermost cations along the straight line of the electrostatic potential at its middle's atoms, whose slope is the field. In a polar (001) fluorite that line is fitted with a tail from each face, which falls to 31% a plane, so its field is the one that the middle would have without the faces' distortions. The four built-in voltages that we checked against measurements were a mean of 1.3 V (about 190%) off, and two had the wrong sign. Faces of nearly the same energy can have very different barriers, and the search can miss a lower one. Between HfO₂, Hf₀.₅Zr₀.₅O₂ and ZrO₂ on one electrode, beyond the usual shift between those films, 30% of the barriers differed by over 0.25 eV (14% of their mean), and the worst by 2.5 eV, which can reverse the change on switching. So such a difference may come from the face that was found, and not from the film or electrode."], "members": [{"member": "Mo(110)", "note": "Its cell has 79 Å², with an electrode strained by up to 2%.", "r²SCAN+rVV10": -0.38, "PBEsol": -0.35, "LDA": -0.34, "RPBE": -0.35, "TASK": -0.41}, {"member": "Ti-ended TiN(111)", "note": "Its cell has 79 Å², with an electrode strained by up to 1%. The film is reconstructed at the face that the polarisation points towards, which can move a barrier by several tenths of an eV.", "r²SCAN+rVV10": -0.28, "PBEsol": -0.21, "LDA": -0.21, "RPBE": -0.24, "TASK": -0.33}, {"member": "W(110)", "note": "Its cell has 79 Å², with an electrode strained by up to 2%.", "r²SCAN+rVV10": 0.0, "PBEsol": -0.01, "LDA": 0.0, "RPBE": -0.01, "TASK": 0.02}], "agreement": {"margin": 0.05, "all methods": {"on_each_member's_sign": {"agree": 2, "disagree": 0, "too_close_to_tell": 1}, "on_each_pair's_order": {"agree": 3, "disagree": 0}}, "PBEsol against r²SCAN+rVV10": {"on_each_member's_sign": {"agree": 2, "disagree": 0, "too_close_to_tell": 1}, "on_each_pair's_order": {"agree": 3, "disagree": 0}, "mean_difference": 0.03, "mean_absolute_difference_as_percent_of_the_mean_size": 16.7, "mean_absolute_difference_in_changes_between_members_as_percent_of_their_mean_size": 21.1}, "LDA against r²SCAN+rVV10": {"on_each_member's_sign": {"agree": 2, "disagree": 0, "too_close_to_tell": 1}, "on_each_pair's_order": {"agree": 3, "disagree": 0}, "mean_difference": 0.0367, "mean_absolute_difference_as_percent_of_the_mean_size": 16.7, "mean_absolute_difference_in_changes_between_members_as_percent_of_their_mean_size": 18.4}, "RPBE against r²SCAN+rVV10": {"on_each_member's_sign": {"agree": 2, "disagree": 0, "too_close_to_tell": 1}, "on_each_pair's_order": {"agree": 3, "disagree": 0}, "mean_difference": 0.02, "mean_absolute_difference_as_percent_of_the_mean_size": 12.1, "mean_absolute_difference_in_changes_between_members_as_percent_of_their_mean_size": 13.2}, "TASK against r²SCAN+rVV10": {"on_each_member's_sign": {"agree": 2, "disagree": 0, "too_close_to_tell": 1}, "on_each_pair's_order": {"agree": 3, "disagree": 0}, "mean_difference": -0.02, "mean_absolute_difference_as_percent_of_the_mean_size": 15.2, "mean_absolute_difference_in_changes_between_members_as_percent_of_their_mean_size": 18.4}}}, {"quantity": "the energy polarised upwards less downwards, in J/m²", "methods_and_checks": ["Each is a shorted, periodic stack at 0 K, relaxed in r²SCAN+rVV10 in VASP from one domain, with interfaces that the learned potential PET-MAD proposed. The other methods are single points on that structure. The electrodes are strained onto the film, by amounts and in cells that can differ between members. An alloy is one ordered arrangement. A stack with an electrode of pure Fe, Co or Ni has collinear spin, and any other has no spin, even if it's magnetic. These energies have no measured values to be checked against. Faces of nearly the same energy can have very different barriers, and the search can miss a lower one. Between HfO₂, Hf₀.₅Zr₀.₅O₂ and ZrO₂ on one electrode, beyond the usual shift between those films, 30% of the barriers differed by over 0.25 eV (14% of their mean), and the worst by 2.5 eV, which can reverse the change on switching. So such a difference may come from the face that was found, and not from the film or electrode."], "members": [{"member": "Mo(110)", "note": "Its cell has 79 Å², with an electrode strained by up to 2%.", "r²SCAN+rVV10": -0.01, "PBEsol": -0.02, "LDA": -0.02, "RPBE": -0.03}, {"member": "Ti-ended TiN(111)", "note": "Its cell has 79 Å², with an electrode strained by up to 1%. The film is reconstructed at the face that the polarisation points towards, which can move a barrier by several tenths of an eV.", "r²SCAN+rVV10": 0.06, "PBEsol": 0.0, "LDA": -0.06, "RPBE": 0.11}, {"member": "W(110)", "note": "Its cell has 79 Å², with an electrode strained by up to 2%.", "r²SCAN+rVV10": -0.04, "PBEsol": -0.06, "LDA": -0.09, "RPBE": 0.03}], "agreement": {"margin": 0.03, "all methods": {"on_each_member's_sign": {"agree": 0, "disagree": 1, "too_close_to_tell": 2}, "on_each_pair's_order": {"agree": 0, "disagree": 2, "too_close_to_tell": 1}}, "PBEsol against r²SCAN+rVV10": {"on_each_member's_sign": {"agree": 1, "disagree": 0, "too_close_to_tell": 2}, "on_each_pair's_order": {"agree": 1, "disagree": 0, "too_close_to_tell": 2}, "mean_difference": -0.03, "mean_absolute_difference_as_percent_of_the_mean_size": 81.8, "mean_absolute_difference_in_changes_between_members_as_percent_of_their_mean_size": 50.0}, "LDA against r²SCAN+rVV10": {"on_each_member's_sign": {"agree": 1, "disagree": 1, "too_close_to_tell": 1}, "on_each_pair's_order": {"agree": 0, "disagree": 1, "too_close_to_tell": 2}, "mean_difference": -0.06, "mean_absolute_difference_as_percent_of_the_mean_size": 163.6, "mean_absolute_difference_in_changes_between_members_as_percent_of_their_mean_size": 110.0}, "RPBE against r²SCAN+rVV10": {"on_each_member's_sign": {"agree": 1, "disagree": 0, "too_close_to_tell": 2}, "on_each_pair's_order": {"agree": 2, "disagree": 0, "too_close_to_tell": 1}, "mean_difference": 0.0333, "mean_absolute_difference_as_percent_of_the_mean_size": 127.3, "mean_absolute_difference_in_changes_between_members_as_percent_of_their_mean_size": 90.0}}}, {"quantity": "the energy of the change, with the film polarised upwards, in eV for each atom or OH added, removed or replaced, against the gases' molecules", "methods_and_checks": ["Each is a shorted, periodic stack at 0 K, relaxed in r²SCAN+rVV10 in VASP from one domain, with interfaces that the learned potential PET-MAD proposed. The other methods are single points on that structure. The electrodes are strained onto the film, by amounts and in cells that can differ between members. An alloy is one ordered arrangement. A stack with an electrode of pure Fe, Co or Ni has collinear spin, and any other has no spin, even if it's magnetic. These energies have no measured values to be checked against. Faces of nearly the same energy can have very different barriers, and the search can miss a lower one. Between HfO₂, Hf₀.₅Zr₀.₅O₂ and ZrO₂ on one electrode, beyond the usual shift between those films, 30% of the barriers differed by over 0.25 eV (14% of their mean), and the worst by 2.5 eV, which can reverse the change on switching. So such a difference may come from the face that was found, and not from the film or electrode."], "members": [{"member": "Mo(110)", "note": "Its cell has 79 Å², with an electrode strained by up to 2%.", "r²SCAN+rVV10": -4.38, "PBEsol": -4.06, "LDA": -4.53, "RPBE": -3.55}, {"member": "Ti-ended TiN(111)", "note": "Its cell has 79 Å², with an electrode strained by up to 1%. The film is reconstructed at the face that the polarisation points towards, which can move a barrier by several tenths of an eV.", "r²SCAN+rVV10": -5.71, "PBEsol": -5.42, "LDA": -6.03, "RPBE": -4.67}, {"member": "W(110)", "note": "Its cell has 79 Å², with an electrode strained by up to 2%.", "r²SCAN+rVV10": -4.3, "PBEsol": -4.01, "LDA": -4.51, "RPBE": -3.4}], "agreement": {"margin": 0.05, "all methods": {"on_each_member's_sign": {"agree": 3, "disagree": 0}, "on_each_pair's_order": {"agree": 2, "disagree": 0, "too_close_to_tell": 1}}, "PBEsol against r²SCAN+rVV10": {"on_each_member's_sign": {"agree": 3, "disagree": 0}, "on_each_pair's_order": {"agree": 2, "disagree": 0, "too_close_to_tell": 1}, "mean_difference": 0.3, "mean_absolute_difference_as_percent_of_the_mean_size": 6.3, "mean_absolute_difference_in_changes_between_members_as_percent_of_their_mean_size": 2.1}, "LDA against r²SCAN+rVV10": {"on_each_member's_sign": {"agree": 3, "disagree": 0}, "on_each_pair's_order": {"agree": 2, "disagree": 0, "too_close_to_tell": 1}, "mean_difference": -0.227, "mean_absolute_difference_as_percent_of_the_mean_size": 4.7, "mean_absolute_difference_in_changes_between_members_as_percent_of_their_mean_size": 12.1}, "RPBE against r²SCAN+rVV10": {"on_each_member's_sign": {"agree": 3, "disagree": 0}, "on_each_pair's_order": {"agree": 3, "disagree": 0}, "mean_difference": 0.923, "mean_absolute_difference_as_percent_of_the_mean_size": 19.2, "mean_absolute_difference_in_changes_between_members_as_percent_of_their_mean_size": 14.9}}}, {"quantity": "the energy of the change, with the film polarised downwards, in eV for each atom or OH added, removed or replaced, against the gases' molecules", "methods_and_checks": ["Each is a shorted, periodic stack at 0 K, relaxed in r²SCAN+rVV10 in VASP from one domain, with interfaces that the learned potential PET-MAD proposed. The other methods are single points on that structure. The electrodes are strained onto the film, by amounts and in cells that can differ between members. An alloy is one ordered arrangement. A stack with an electrode of pure Fe, Co or Ni has collinear spin, and any other has no spin, even if it's magnetic. These energies have no measured values to be checked against. Faces of nearly the same energy can have very different barriers, and the search can miss a lower one. Between HfO₂, Hf₀.₅Zr₀.₅O₂ and ZrO₂ on one electrode, beyond the usual shift between those films, 30% of the barriers differed by over 0.25 eV (14% of their mean), and the worst by 2.5 eV, which can reverse the change on switching. So such a difference may come from the face that was found, and not from the film or electrode."], "members": [{"member": "Mo(110)", "note": "Its cell has 79 Å², with an electrode strained by up to 2%.", "r²SCAN+rVV10": -4.36, "PBEsol": -4.03, "LDA": -4.5, "RPBE": -3.51}, {"member": "Ti-ended TiN(111)", "note": "Its cell has 79 Å², with an electrode strained by up to 1%. The film is reconstructed at the face that the polarisation points towards, which can move a barrier by several tenths of an eV.", "r²SCAN+rVV10": -5.82, "PBEsol": -5.42, "LDA": -5.93, "RPBE": -4.86}, {"member": "W(110)", "note": "Its cell has 79 Å², with an electrode strained by up to 2%.", "r²SCAN+rVV10": -4.23, "PBEsol": -3.92, "LDA": -4.36, "RPBE": -3.46}], "agreement": {"margin": 0.05, "all methods": {"on_each_member's_sign": {"agree": 3, "disagree": 0}, "on_each_pair's_order": {"agree": 2, "disagree": 0, "too_close_to_tell": 1}}, "PBEsol against r²SCAN+rVV10": {"on_each_member's_sign": {"agree": 3, "disagree": 0}, "on_each_pair's_order": {"agree": 3, "disagree": 0}, "mean_difference": 0.347, "mean_absolute_difference_as_percent_of_the_mean_size": 7.2, "mean_absolute_difference_in_changes_between_members_as_percent_of_their_mean_size": 5.7}, "LDA against r²SCAN+rVV10": {"on_each_member's_sign": {"agree": 3, "disagree": 0}, "on_each_pair's_order": {"agree": 3, "disagree": 0}, "mean_difference": -0.127, "mean_absolute_difference_as_percent_of_the_mean_size": 2.6, "mean_absolute_difference_in_changes_between_members_as_percent_of_their_mean_size": 1.9}, "RPBE against r²SCAN+rVV10": {"on_each_member's_sign": {"agree": 3, "disagree": 0}, "on_each_pair's_order": {"agree": 2, "disagree": 0, "too_close_to_tell": 1}, "mean_difference": 0.86, "mean_absolute_difference_as_percent_of_the_mean_size": 17.9, "mean_absolute_difference_in_changes_between_members_as_percent_of_their_mean_size": 11.9}}}]}